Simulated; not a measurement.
{"formula": "NiPdAuSn", "space_group": "F-43m", "property": "plasma frequency and Fermi velocity", "method": {"name": "r²SCAN", "program": "The DFT code and BoltzTraP2 26.3.1", "known_error": "In our tests on 28 metals, its plasma frequencies missed the measured ones by 13% in the median and were mostly too high, most of all in the magnets Fe and FeSn, at 1.7 and 2.6 times the measured."}, "notes": ["BoltzTraP2 interpolated the bands from 120 irreducible k-points. The sums over the Fermi surface are at 300 K, without spin–orbit coupling. The plasma frequency is Drude's, unscreened. All electrons are taken to have one mean free path λ, which isn't calculated. Correlations that make electrons heavier are left out."], "values": {"plasma_frequency_eV": 7.13, "rms_fermi_velocity_1e5_m_per_s": 8.37, "resistivity_times_mean_free_path_1e-16_ohm_m2": 8.08}, "structure": {"cell": {"a": 6.315}, "sites": [["Ni", "4a", 0, 0, 0], ["Pd", "4b", 0.5, 0.5, 0.5], ["Au", "4c", 0.25, 0.25, 0.25], ["Sn", "4d", 0.75, 0.75, 0.75]], "relaxed_in": "r²SCAN", "starting_structure": "a calculated one from the Open Quantum Materials Database"}, "ground_state": {"method": "r²SCAN", "program": "dft", "energy_above_hull_meV_per_atom": 96, "magnetic_order": "none"}, "notes_on_the_results": {"notes": ["On their own k-mesh, these sums have 0.44 states per eV and atom at the Fermi level."]}, "run_times": {"this_property": ["r²SCAN single point with band energies, 3 runs (4 atoms, 9×9×9 k-mesh): from 7 s (bands at 56 k-points) to 45 s (bands at 320 k-points) on 4 vCPUs (Intel Xeon), summing to 64 s.", "BoltzTraP2, band interpolation and Boltzmann transport, 2 runs (4 atoms, 3 bands): 8 s (120 irreducible k-points) and 10 s (56 irreducible k-points) on 4 vCPUs (AMD EPYC).", "Together these used 5.5 vCPU-minutes."]}}